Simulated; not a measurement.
{"title": "On fluorinated rutile SnO₂(110), with 9.3 F per nm², one Sn atom takes 2 Cl in exchange for the surface's halide", "sort": "ligand exchange", "process": "A model of a step in thermal atomic layer etching. Materials and reagents are varied systematically, so this pair needn't be a known or workable etch.", "surface": "fluorinated rutile SnO₂(110), with 9.3 F per nm². The reacting atom is one of the top Sn atoms, chosen for its bonds to F. It starts with 5 O and 1 F as neighbours, of which 1 F is terminal.", "notation": "Each energy is that of its equation's right side less the left, so it's negative where energy is released. What isn't in square brackets is a gas.", "series": [{"series": "On fluorides and fluorinated surfaces, a metal atom takes 2 Cl in exchange for the surface's halide", "what_changes": "the surface", "here": "fluorinated rutile SnO₂(110), with 9.3 F per nm²"}, {"series": "On fluorinated rutile SnO₂(110), with 9.3 F per nm², one Sn atom takes 2 of an anionic ligand in exchange for the surface's halide", "what_changes": "the ligand", "here": "Cl"}, {"series": "On fluorinated rutile SnO₂(110), with 9.3 F per nm², one Sn atom takes one Cl after another", "what_changes": "their number", "here": 2}], "method": {"slab": "The slab was cut from the bulk crystal, with 4 trilayers, of which the lowest 2 are held. Some of the top layer's O were each exchanged for two F, at places that were sought with the learned potential PET-MAD and ranked in r²SCAN+rVV10. Its back has the same ending, which is held too. For this record DFT relaxed all but the 78 held atoms of the slab's 156 (Sn₄₈O₈₄F₂₄), in a periodic cell of 11.71 by 11.71 Å at 70° (1.29 nm²) that is 35 Å high.", "dft": "Plane-wave PAW DFT in our DFT code, with a cutoff of 570 eV (around which the plane waves fade out), the Γ point alone, Gaussian smearing of 0.02 eV and a dipole correction. Each gas is one molecule in a box, at the same cutoff. Structures were converged on r²SCAN+rVV10's own forces, to 0.03 eV/Å unless a doubt says otherwise, by our optimiser, in which a learned potential only chooses the next point. Each energy is then a single point with a search for lower electronic states, magnetic ones included. The values in HSE06-D3(BJ), rev-vdW-DF2, RPBE and ωB97M-V are such single points on r²SCAN+rVV10's structures, and not those methods' own minima or saddles. RPBE has no dispersion term, so can put a state that dispersion binds, as it does a large adsorbed molecule, far too high.", "search": "Each changed surface was searched with the potential PET-MAD-S 1.6, learned from r²SCAN without spin, with D3(BJ) added, in 144 to 768 relaxations from random starts, short hot dynamics, ligands placed anew and hops of anions. Only forms in which every ligand is whole and bonded to the reacting atom, and no other metal atom has moved by over 1.6 Å, were counted. Those counts include a deeper search, from new starts and with more moves of anions, for the surface with 2 Cl on its Sn atom and 2 F fewer and the surface without its Sn atom and 4 F. The vacancy was also searched without the limit on moves, which gained 0.1 eV at most. More starts were then made from these states' forms and their relatives' (with other ligands, or more or fewer, on this slab or a like one), and most were first relaxed and ranked with a second learned potential. Such a start led DFT to the given form of [the surface with 2 Cl on its Sn atom and 2 F fewer]. This record's counts and times leave out that ranking, and the starts that weren't kept. Molecules' shapes and spins were searched with the learned potential OrbMol-v2. DFT relaxed the lowest one or few of each, and its own lowest is given. A lower form may exist."}, "known_errors": ["This sort missed our check against the temperatures at which chlorosilanes and TiCl₄ begin to etch fluoride powders, which tests only an order. Over 17 cases, the energy of an atom's whole removal from one flat face in r²SCAN+rVV10 put 28 of 38 like pairs (74%) in the measured order, where the mark was 75% and chance gives 50%. Those cases rest on seven slabs, and no other ligand or sort of surface was tested.", "A search with twice the effort and another seed led DFT to a form of one of the changed surfaces over 0.1 eV lower in 11 of 46 repeated cases (by up to 1.33 eV). Those repeats were made without any deeper search. On halides, slabs with 1.5 to 2.1 times the atoms changed 12 cases' energies by 0.076 eV on average (2.1% of their mean size), and by at most 0.22. VASP, on the same structures and where it found the same total moments, changed 26 cases' energies by 0.035 eV on average (1.3% of their mean size), and by at most 0.18. A finer k-mesh changed 24 cases' energies by 0.007 eV on average (0.2% of their mean size), and by at most 0.08.", "With two or more ligands on the atom, one search alone can miss a far lower form. ", "Molecules and crystals passed our check of the changes between like cases, against measured or tabulated enthalpies, which include the vibrations that these energies lack. r²SCAN+rVV10's mean errors, with their shares of the enthalpies' mean size, were 0.17 eV (5%) for 19 sublimations of halides, 0.10 eV (9%) for 13 gaseous dimers and adducts, 0.31 eV (33%) for 9 gas reactions that each exchange two to four F for Cl (half of it from InF₃ alone) and 0.33 eV (35%) for 4 reactions that form gaseous acetylacetonates. In the first two groups its values mostly lie above the enthalpies. On r²SCAN+rVV10's structures the four shares were 4, 8, 50 and 52% in HSE06-D3(BJ); 11, 10, 39 and 46% in rev-vdW-DF2; 43, 42, 41 and 53% in RPBE; 4, 5, 35 and 24% in ωB97M-V.", "Energies are electronic ones, extrapolated to no smearing, with no zero-point, thermal or entropy terms and no spin–orbit coupling. They hold for this slab and coverage, and the slab's size wasn't varied for this case.", "These are differences between minima. No barrier was calculated, nor any decomposition of the ligands, and each gas is the one written molecule, though some would condense or form larger ones."], "doubts": ["Binding on this face changes with the number of layers. On the bare slab, split water is bound about 0.1 eV (6%) more weakly than with five or six."], "values": [{"quantity": "energy to take up the last ligand from its acid", "definition": "[the surface with 1 Cl on its Sn atom and 1 F fewer] + HCl → [the surface with 2 Cl on its Sn atom and 2 F fewer] + HF", "eV": {"r²SCAN+rVV10": 2.4, "HSE06-D3(BJ)": 2.22, "rev-vdW-DF2": 1.84, "RPBE": 1.17, "ωB97M-V": 2.42}, "agreement": "The 4 methods with dispersion agree on the sign, and span 0.58 eV, or 24% of r²SCAN+rVV10's value. RPBE, without dispersion, has the same sign as r²SCAN+rVV10."}, {"quantity": "energy for the atom to leave with its ligands", "definition": "[the surface with 2 Cl on its Sn atom and 2 F fewer] → [the surface without its Sn atom and 4 F] + SnF₂Cl₂", "eV": {"r²SCAN+rVV10": 2.99, "HSE06-D3(BJ)": 2.94, "rev-vdW-DF2": 2.31, "RPBE": 0.84, "ωB97M-V": 3.02}, "agreement": "The 4 methods with dispersion agree on the sign, and span 0.71 eV, or 24% of r²SCAN+rVV10's value. RPBE, without dispersion, has the same sign as r²SCAN+rVV10."}, {"quantity": "energy for the atom to leave as its plain halide", "definition": "[the starting surface] → [the surface without its Sn atom and 4 F] + SnF₄", "eV": {"r²SCAN+rVV10": 5.96, "HSE06-D3(BJ)": 5.73, "rev-vdW-DF2": 4.69, "RPBE": 2.67, "ωB97M-V": 5.98}, "agreement": "The 4 methods with dispersion agree on the sign, and span 1.29 eV, or 22% of r²SCAN+rVV10's value. RPBE, without dispersion, has the same sign as r²SCAN+rVV10."}, {"quantity": "energy of the whole removal from this site", "definition": "[the starting surface] + 2 HCl → [the surface without its Sn atom and 4 F] + SnF₂Cl₂ + 2 HF", "eV": {"r²SCAN+rVV10": 5.16, "HSE06-D3(BJ)": 4.77, "rev-vdW-DF2": 3.9, "RPBE": 1.93, "ωB97M-V": 5.14}, "agreement": "The 4 methods with dispersion agree on the sign, and span 1.26 eV, or 24% of r²SCAN+rVV10's value. RPBE, without dispersion, has the same sign as r²SCAN+rVV10."}, {"quantity": "energy to take up the last ligand from another reagent", "definition": "[the surface with 1 Cl on its Sn atom and 1 F fewer] + SiCl₄ → [the surface with 2 Cl on its Sn atom and 2 F fewer] + SiFCl₃", "eV": {"r²SCAN+rVV10": 1.85, "HSE06-D3(BJ)": 1.78, "rev-vdW-DF2": 1.36, "RPBE": 0.7, "ωB97M-V": 1.9}, "agreement": "The 4 methods with dispersion agree on the sign, and span 0.54 eV, or 29% of r²SCAN+rVV10's value. RPBE, without dispersion, has the same sign as r²SCAN+rVV10."}, {"quantity": "energy of the whole removal from this site by that reagent", "definition": "[the starting surface] + 2 SiCl₄ → [the surface without its Sn atom and 4 F] + SnF₂Cl₂ + 2 SiFCl₃", "eV": {"r²SCAN+rVV10": 4.08, "HSE06-D3(BJ)": 3.91, "rev-vdW-DF2": 2.94, "RPBE": 1.0, "ωB97M-V": 4.1}, "agreement": "The 4 methods with dispersion agree on the sign, and span 1.16 eV, or 28% of r²SCAN+rVV10's value. RPBE, without dispersion, has the same sign as r²SCAN+rVV10."}], "notes": ["In the search for the surface with 2 Cl on its Sn atom and 2 F fewer, the learned potential met a form 2.49 eV below the given one, in which a ligand was no longer bonded to the reacting atom, and which DFT didn't calculate. That form was passed over, so the state may be metastable.", "With 2 Cl, 1 of the surface's own O has changed site. That state's energy includes this, on which the methods can differ much.", "With 2 Cl, the Sn atom has moved 2.6 Å from its site, and is already partly removed."], "states": {"about": "All of these are r²SCAN+rVV10's, unless a key names another method. An atom's number is its place in the cell, and a bonded neighbour is any atom within about 1.3 times the sum of the covalent radii. A slab's gap and edges are those of the whole thin slab at its k-points, surface states and underside included, so they aren't the material's own. Where a molecule has no bound empty level, its LUMO is a state of its box. The dipole is the whole cell's, and is positive where its positive end is on top. Numbers differ from state to state. Positions are those of the reacting atom, its ligands and their bonded neighbours, or of the atoms around a vacancy, with the vacuum along +z.", "each": [{"state": "the starting surface", "formula": "Sn₄₈O₈₄F₂₄", "bonded_neighbours_Å": {"Sn139": "F151 1.90, O109 2.09, O123 2.09, O131 2.09, O127 2.09, O121 2.09"}, "bonds_that_tie_it_to_the_surface_Å": {"Sn139": [2.09, 2.09, 2.09, 2.09, 2.09]}, "bader_charges_e": {"Sn139": 2.65}, "gap_eV": {"r²SCAN+rVV10": 2.17, "HSE06-D3(BJ)": 3.29}, "band_edges_from_the_vacuum_eV": {"r²SCAN+rVV10": {"highest_filled": -9.93, "lowest_empty": -7.76}, "HSE06-D3(BJ)": {"highest_filled": -10.93, "lowest_empty": -7.64}}, "dipole_e_Å": -0.01, "positions_Å": "O109 7.16 0.92 16.07; O121 9.24 0.74 18.04; O123 6.62 -1.09 18.04; O127 5.08 1.10 18.04; O131 7.70 2.94 18.04; Sn139 7.16 0.92 18.15; F151 7.16 0.92 20.05"}, {"state": "the surface with 1 Cl on its Sn atom and 1 F fewer", "formula": "Sn₄₈O₈₄ClF₂₃", "bonded_neighbours_Å": {"Sn139": "O127 2.10, O123 2.10, O121 2.10, O131 2.10, O109 2.11, Cl156 2.31"}, "bonds_that_tie_it_to_the_surface_Å": {"Sn139": [2.1, 2.1, 2.1, 2.1, 2.11]}, "ligands'_bonds_to_metal_atoms_Å": ["Cl: Cl156–Sn139 2.31"], "rise_from_its_starting_place_Å": 0.05, "bader_charges_e": {"Sn139": 2.5, "Cl156": -0.52}, "gap_eV": {"r²SCAN+rVV10": 1.32, "HSE06-D3(BJ)": 2.19}, "dipole_e_Å": 0.11}, {"state": "the surface with 2 Cl on its Sn atom and 2 F fewer", "formula": "Sn₄₈O₈₄Cl₂F₂₂", "other_starts_relaxed_by_dft_lie_higher_by_eV": [0.11, 0.38, 2.06], "bonded_neighbours_Å": {"Sn139": "O127 2.05, O123 2.09, Cl155 2.27, Cl156 2.29, F151 2.28"}, "bonds_that_tie_it_to_the_surface_Å": {"Sn139": [2.05, 2.09, 2.28]}, "ligands'_bonds_to_metal_atoms_Å": ["Cl: Cl155–Sn139 2.27", "Cl: Cl156–Sn139 2.29"], "rise_from_its_starting_place_Å": 1.99, "bader_charges_e": {"Sn139": 2.32, "Cl155": -0.46, "Cl156": -0.48, "sum over the ligands": -0.95}, "gap_eV": {"r²SCAN+rVV10": 1.77, "HSE06-D3(BJ)": 2.83}, "band_edges_from_the_vacuum_eV": {"r²SCAN+rVV10": {"highest_filled": -8.46, "lowest_empty": -6.69}, "HSE06-D3(BJ)": {"highest_filled": -9.36, "lowest_empty": -6.53}}, "dipole_e_Å": 0.79, "positions_Å": "O123 5.26 3.44 19.35; O127 4.95 1.09 18.28; Sn139 5.66 1.55 20.14; F151 5.00 -0.64 20.05; Cl155 7.71 0.99 20.93; Cl156 4.24 1.79 21.92"}, {"state": "HCl", "formula": "HCl", "bonded_neighbours_Å": {"H1": "Cl2 1.28"}, "bader_charges_e": {"H1": 0.29, "Cl2": -0.29}}, {"state": "HF", "formula": "HF", "bonded_neighbours_Å": {"H1": "F2 0.92"}, "bader_charges_e": {"H1": 0.72, "F2": -0.72}}, {"state": "the surface without its Sn atom and 4 F", "formula": "Sn₄₇O₈₄F₂₀", "other_starts_relaxed_by_dft_lie_higher_by_eV": [0.21, 0.46], "bonded_neighbours_Å": {"O109": "Sn85 1.97, Sn90 1.98", "O121": "Sn135 1.94, Sn143 1.95", "O131": "Sn136 1.94, Sn143 1.95", "O123": "Sn139 1.95, Sn133 1.95", "O127": "Sn139 1.95, Sn134 1.95", "Sn139": "O123 1.95, O127 1.95, O110 2.01, O126 2.16, O129 2.16", "Sn143": "O131 1.95, O121 1.95, O111 2.01, O122 2.11, O132 2.11", "Sn133": "O123 1.95, O128 2.04, O117 2.05, O115 2.06, F144 2.09, F149 2.15"}, "gap_eV": {"r²SCAN+rVV10": 1.68, "HSE06-D3(BJ)": 2.74}, "dipole_e_Å": 1.01, "positions_Å": "O109 7.17 0.92 16.01; O121 9.44 0.78 18.42; O123 6.51 -1.29 18.44; O127 4.86 1.07 18.44; O131 7.81 3.11 18.42; Sn133 7.75 -2.73 18.02; Sn139 4.66 -0.83 18.03; Sn143 9.67 2.67 18.02"}, {"state": "SnF₂Cl₂", "formula": "SnCl₂F₂", "bonded_neighbours_Å": {"Sn1": "F2 1.89, F3 1.89, Cl4 2.28, Cl5 2.28"}, "bader_charges_e": {"Sn1": 2.39, "F2": -0.69, "F3": -0.69, "Cl4": -0.51, "Cl5": -0.51}, "homo_lumo_gap_eV": {"r²SCAN+rVV10": 5.08, "HSE06-D3(BJ)": 6.08}, "positions_Å": "Sn1 8.58 7.92 8.03; F2 9.61 9.50 8.12; F3 8.97 7.17 6.34; Cl4 9.26 6.48 9.66; Cl5 6.37 8.46 8.12"}, {"state": "SnF₄", "formula": "SnF₄", "bonded_neighbours_Å": {"Sn1": "F5 1.88, F4 1.88, F2 1.88, F3 1.88"}, "bader_charges_e": {"Sn1": 2.72, "F5": -0.68}}, {"state": "SiCl₄", "formula": "SiCl₄", "bonded_neighbours_Å": {"Si1": "Cl3 2.02, Cl2 2.02, Cl5 2.02, Cl4 2.02"}, "bader_charges_e": {"Si1": 3.03, "Cl5": -0.76}}, {"state": "SiFCl₃", "formula": "SiCl₃F", "bonded_neighbours_Å": {"Si1": "F2 1.57, Cl3 2.01, Cl4 2.01, Cl5 2.01"}, "bader_charges_e": {"Si1": 3.14, "F2": -0.86, "Cl5": -0.76}}]}, "run_times": ["r²SCAN+rVV10 relaxation in our DFT code, with the learned potential PET-MAD choosing the steps, 11 runs (151 to 156 atoms): 72 to 251 s each on 16 vCPUs (AMD EPYC, AMD EPYC 9755, Intel Xeon).", "r²SCAN+rVV10 single point in our DFT code, with a search for lower electronic states, 11 runs (151 to 156 atoms): 91 to 233 s each on 16 vCPUs (AMD EPYC, AMD EPYC 9755, Intel Xeon).", "search for low forms with the learned potential PET-MAD and D3(BJ), 7 runs (151 to 156 atoms): 1,045 to 5,797 s each on 16 vCPUs (AMD EPYC, Intel Xeon).", "search for low forms with the learned potential PET-MAD and D3(BJ) (156 atoms): 2,001 s on 32 vCPUs (Intel Xeon).", "rev-vdW-DF2 single point in our DFT code, with a search for lower electronic states, 5 runs (151 to 156 atoms): 67 to 197 s each on 16 vCPUs (AMD EPYC, AMD EPYC 9755, Intel Xeon).", "RPBE single point in our DFT code, with a search for lower electronic states, 5 runs (151 to 156 atoms): 55 to 121 s each on 16 vCPUs (AMD EPYC, AMD EPYC 9755, Intel Xeon).", "HSE06-D3(BJ) single point in our DFT code, with a search for lower electronic states, 2 runs (156 atoms): 15 to 19 s each on one H200.", "ωB97M-V single point in our DFT code, with a search for lower electronic states, 2 runs (156 atoms): 35 to 38 s each on one H200.", "HSE06-D3(BJ) single point in our DFT code, with a search for lower electronic states (156 atoms): 18 s on one H100.", "ωB97M-V single point in our DFT code, with a search for lower electronic states (156 atoms): 36 s on one H100.", "search for a molecule's low forms with the learned potential OrbMol-v2, 6 runs (2 to 5 atoms): 9 to 18 s each on 8 vCPUs (AMD EPYC, Intel Xeon).", "r²SCAN+rVV10 relaxation of a molecule in our DFT code, with the learned potential OrbMol-v2 choosing the steps, 6 runs (2 to 5 atoms): 12 to 17 s each on 16 vCPUs (AMD EPYC).", "r²SCAN+rVV10 single point of a molecule in our DFT code, with a search for lower electronic states, 6 runs (2 to 5 atoms): 31 to 37 s each on 8 vCPUs (AMD EPYC).", "rev-vdW-DF2 single point of a molecule in our DFT code, with a search for lower electronic states, 6 runs (2 to 5 atoms): 18 to 26 s each on 8 vCPUs (AMD EPYC).", "RPBE single point of a molecule in our DFT code, with a search for lower electronic states, 6 runs (2 to 5 atoms): 9 to 12 s each on 8 vCPUs (AMD EPYC).", "HSE06-D3(BJ) single point of a molecule in our DFT code, with a search for lower electronic states, 4 runs (2 to 5 atoms): 17 to 28 s each on 8 vCPUs (AMD EPYC).", "ωB97M-V single point of a molecule in our DFT code, with a search for lower electronic states, 4 runs (2 to 5 atoms): 60 to 99 s each on 8 vCPUs (AMD EPYC).", "HSE06-D3(BJ) single point in our DFT code, with a search for lower electronic states, 2 runs (151 atoms): 732 to 964 s each on 16 vCPUs (AMD EPYC, Intel Xeon).", "ωB97M-V single point in our DFT code, with a search for lower electronic states, 2 runs (151 atoms): 1,204 to 1,850 s each on 16 vCPUs (AMD EPYC, Intel Xeon).", "HSE06-D3(BJ) single point of a molecule in our DFT code, with a search for lower electronic states, 2 runs (5 atoms): 10 to 11 s each on one H200.", "ωB97M-V single point of a molecule in our DFT code, with a search for lower electronic states, 2 runs (5 atoms): 13 to 23 s each on one H200."]}